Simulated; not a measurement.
{"material": "amorphous Al₀.₅Y₀.₅O₁.₂₉N₀.₁₄ on Ge", "family": "amorphous insulators on silicon, germanium and other cubic channels", "design": {"channel": "Ge", "host": "Al", "guest": "Y", "share": 0.5, "nitrogen": 0.1}, "what": "band alignment of amorphous Al₀.₅Y₀.₅O₁.₂₉N₀.₁₄ and Ge(001), as the mean of 10 stacks", "method": "A stack is periodic, with two abrupt interfaces on Ge(001), and has no native oxide, interlayer, hydrogen or fixed charge. The insulator has just enough extra anions to take the electrons of the faces' cut bonds. The insulator was melted and quenched between the faces by the learned potential PET-MAD, with every mass set to 25 u, under restraints that keep the channel whole, its back bonds free of anions, the anions apart and the film unpolarised. Then r²SCAN relaxed it for up to about eight steps at one k-point, with the channel's inner planes held, and lined up the two sides by the potentials at their atoms. The insulator's edges are medians over 6 cells of the glass alone, which PET-MAD quenched and r²SCAN relaxed. They are from PBE0 with 1/ε∞ of exact exchange, in one snapshot of PET-MAD's zero-point and 300 K vibrations. The channel's edges are HSE06's at r²SCAN's lattice, with the valence edge raised as spin–orbit coupling raises r²SCAN's. The code is our DFT code, but for the channel's lattice and spin–orbit shift and the glass's ε∞, which are VASP's. The optical permittivity is from r²SCAN in VASP.", "check_against_measurements": {"summary": "This method failed its check, against internal photoemission from one group on 12 channels and photoemission from seven groups on silicon. Between channels, a change in the insulator's conduction edge over the channel's valence edge was 0.68 eV off (root mean square), where 0.5 was allowed and predicting no change gives 0.70. A change of insulator was 0.69 eV off for electrons, against 0.64, and 0.87 for holes, against 0.92. Without silica, both were about twice as far off as predicting no change. Against internal photoemission, the conduction edges of insulators other than silica lay 0.5 eV too low on silicon, on average, and 0.5 eV too high on germanium. Barriers for holes were 0.7 eV too high on average, and Al₂O₃'s and HfO₂'s on silicon 0.9 to 2.3 eV too high. Nine of the alloy channels weren't compared, SiGe among them. The channel's gap, which the barrier for electrons subtracts, is unchecked, as are the density, the permittivity and the bonds.", "properties": {}}, "caveats": ["The potential feels no long-range field, and it sets where the ions near the interface end up, and so the interface's dipole. Melting eight pairs again in r²SCAN moved their mean barriers by up to 0.7 eV, and the standard errors leave that out.", "A stack has a gap if r²SCAN gives it over 0.3 eV at its one k-point. The others are averaged in, and the mean is unsound if they are the majority.", "By our own rule, a cell is partly crystallised if its cations' strongest Bragg peak is over half a perfect crystal's. Glassy ones have 0.15 to 0.4 of it, and some lie between.", "The hybrid's gaps of these glasses can miss those of real films by about 2 eV either way. Silica's is 9.9 eV against a measured 8.9 (Afanas'ev and Stesmans, 2000)."], "against_photoemission": "This very pair wasn't compared. In the check's Al₂O₃ on Ge, the insulator's conduction edge over the channel's valence edge is 0.58 eV above one group's measured value, and the barrier for holes is 0.48 eV above what follows from that group's gap of the insulator. Nitrogen moves the valence edge, and this design may miss by another amount.", "percent_of_stacks_with_a_gap": 60.0, "channel_gap_ev": 0.618, "values": {"electron_barrier_ev": 2.642, "hole_barrier_ev": 2.221, "insulator_gap_ev": 5.481, "density_g_cm3": 4.053, "optical_permittivity": 3.421}, "standard_errors_of_sampling": {"electron_barrier_ev": 0.15, "hole_barrier_ev": 0.204, "insulator_gap_ev": 0.166, "density_g_cm3": 0.043, "optical_permittivity": 0.025}, "standard_deviation_between_stacks_ev": 0.44, "with_the_glass_edges_from": {"r2scan": {"electron_barrier_ev": 2.045, "hole_barrier_ev": 0.932}, "hse06": {"electron_barrier_ev": 2.277, "hole_barrier_ev": 1.571}, "dielectric_dependent_pbe0_at_rest": {"electron_barrier_ev": 2.737, "hole_barrier_ev": 2.175}}, "partly_crystallised_but_counted_with_the_rest": {"stacks": "0 of 10", "cells_of_the_glass": "0 of 6"}, "definitions": "The barrier for holes is the channel's valence edge less the insulator's, and that for electrons is the insulator's conduction edge less the channel's. By our own rule, the glass's valence edge passes over one filled level for every 20 anions, which in oxides usually puts it 0.2 to 0.7 eV under the highest, and with nitrogen can put it further. Its conduction edge passes over up to as many empty levels that are spread over fewer than ten atoms.", "run_times": ["r²SCAN and HSE06 on the channel's crystal in our DFT code (8 atoms): 44 s on 16 vCPUs (Intel Xeon).", "melt, quench and vibrations of the glass with PET-MAD, 6 runs (112 atoms): 2,210 to 2,856 s each on 4 vCPUs (AMD EPYC).", "r²SCAN relaxation of the glass in our DFT code, 6 runs (112 atoms): 178 to 834 s each on 16 vCPUs (AMD EPYC, Intel Xeon).", "levels of the glass in our DFT code, once with HSE06 and twice with dielectric-dependent PBE0, 6 runs (112 atoms): 197 to 397 s each on 16 vCPUs (AMD EPYC, Intel Xeon).", "melt and quench of the insulator on the channel with PET-MAD, 10 runs (239 atoms): 533 to 1,146 s each on 16 vCPUs (AMD EPYC, Intel Xeon).", "r²SCAN relaxation of the stack in our DFT code, 10 runs (239 atoms): 267 to 587 s each on 16 vCPUs (AMD EPYC, Intel Xeon)."]}